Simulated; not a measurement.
{"formula": "Sr2Zn2As3", "space_group": "C2/m", "property": "point defect", "of": {"defect": "Se on As's site", "site": ["As", "4i", 0.3498, 0, 0.7059]}, "method": {"name": "r²SCAN supercell at one k-point, searched from several starting structures in PBEsol, corrected for its size, and set against HSE06's band edges", "program": "VASP 6.6.1, with our DFT code for the band edges and the permittivity, and pydefect 0.10.1 for the correction", "known_error": "Twenty donors' levels were 0.15 eV from measured ones on average, but the seven deeper than 0.1 eV were 0.4 off and the worst 1.4; formation energies were 0.5 eV off for Schottky and Frenkel pairs, nearly all in halides, and a like calculation of neutral oxygen vacancies was 0.8 eV off."}, "notes": ["Charges from +1 to −1 were calculated, in a supercell of 56 atoms whose images lie 10.4 Å apart. There, at one mean-value k-point, away from Γ, VASP relaxed twelve defect structures with PBEsol, and then, with r²SCAN, the best at each charge that the defect held. A relaxation stops, often at its first step in the second functional, once it is predicted to gain under 4 meV more in the first or 8 meV in the second, and that gain is counted. One that runs out of steps may have up to 50 meV left. The size correction (after Kumagai and Oba) uses a static permittivity of 16.5 to 18.8 by axis, from our DFT code's perturbation theory with r²SCAN. That functional gives this crystal a direct gap of only 0.40 eV, so the permittivity is a rough one, from a coarse k-mesh that avoids the points of high symmetry. Of three sites it is on the one that is lowest at a charge of +1, by 0.33 and 0.38 eV in PBEsol. Its other charges were started only there, and on another site its levels may differ.", "Only the nearest neighbours are listed, so longer bonds may be left out."], "caution": "Some of these results are doubtful; see the notes after them.", "values": {"host_band_gap_eV": 0.65, "stable_charges": [1, 0], "transition_levels": [{"charges": "+1/0", "above_valence_band_eV": 0.64, "below_conduction_band_eV": 0.01, "kind": "shallow donor"}], "formation_energy_with_fermi_level_at_valence_band_top_eV": {"+1": 1.01, "0": 1.66}, "formation_energy_with_fermi_level_in_mid_gap_eV": 1.34, "growth_for_these_energies": {"favours_the_defect": "most", "chemical_potentials_from_elements_at_0_K_eV": {"Se": -2.41, "As": -0.26}, "in_equilibrium_with": ["solid SrZn₂As₂ from the Materials Project", "solid SrSe from the Materials Project"]}}, "structure": {"cell": {"a": 16.28, "b": 4.28, "c": 11.967, "beta": 126.31}, "sites": [["Sr", "4i", 0.1069, 0, 0.4505], ["Sr", "4i", 0.2337, 0, 0.8369], ["Zn", "4i", 0.0879, 0, 0.1493], ["Zn", "4i", 0.4618, 0, 0.187], ["As", "4i", 0.109, 0, 0.9563], ["As", "4i", 0.3498, 0, 0.7059], ["As", "4i", 0.4252, 0, 0.3751]], "relaxed_in": "r²SCAN", "starting_structure": "a measured one from the Crystallography Open Database"}, "ground_state": {"method": "r²SCAN", "program": "our DFT code", "energy_above_hull_meV_per_atom": 0, "magnetic_order": "none"}, "notes_on_the_results": {"notes": ["Aligned by the mean electrostatic potential, HSE06's valence-band top lies 0.21 eV below r²SCAN's, and its conduction-band bottom 0.11 eV above r²SCAN's, whose gap is 0.33 eV with the supercell's settings. Unless it is said below, a deep level stays put while those edges move, so its depth changes by that edge's shift.", "The level (+1/0) is shallow: no deeper state of its electron was found by a search that began in PBEsol, and a hydrogen-like model with a calculated band mass of 0.23 free-electron masses binds it by roughly 0.01 eV.", "At a charge of +1, it has 3 Zn at 2.62 to 2.76 Å and 1 Sr at 3.09 Å, where As had 3 Zn at 2.53 to 2.56 Å and 1 Sr at 3.09 Å.", "At a charge of −1 the extra electrons spread widely from each of the search's usual starting structures that settled in PBEsol, whose conduction band lies too low. So four distorted starting structures were relaxed again at a k-point where that band lies 0.26 eV higher. None gave a settled structure with those electrons localised in the gap. A DX centre isn't ruled out.", "The remaining notes are on the crystal's structure and ground state.", "In r²SCAN, a gap as narrow as this crystal's is often half the real one, or less."]}, "run_times": {"this_property": ["Our DFT code, r²SCAN single point (14 atoms, 36 k-points): 15 s on 4 vCPUs (AMD EPYC).", "Our DFT code, HSE06 single point with band energies (14 atoms, 54 k-points, bands at 6 k-points): 5.1 min on 16 vCPUs (AMD EPYC).", "Our DFT code, r²SCAN single point with band energies (14 atoms, 81 k-points, bands at 4 k-points): 19 s on 4 vCPUs (AMD EPYC).", "Our DFT code, r²SCAN DFPT permittivity and Born charges with their ground state (14 atoms, 30 k-points): 3.9 min on 16 vCPUs (AMD EPYC).", "Our DFT code, r²SCAN DFPT Γ-point phonons with their ground state (14 atoms, 30 k-points): 14 min on 16 vCPUs (AMD EPYC).", "pydefect, finite-size charge corrections, 11 runs: 2 s each on 4 vCPUs (Intel Xeon), summing to 22 s.", "Its runs, timed or not, include those on the perfect crystal, and any on an element, but not those behind its hull of competing phases."]}}